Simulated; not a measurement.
{"formula": "CdWF6", "space_group": "C2/m", "property": "band gap", "method": {"name": "HSE06, without phonons or spin–orbit coupling", "program": "dft", "known_error": "In our one test on a magnet of a 4d or 5d metal HSE06's gap was about 2 eV wider than the measured one, and in 44 magnetic insulators of 3d metals it missed by 0.7 eV on average."}, "notes": ["The least direct gap is taken within one spin.", "Spin–orbit coupling, which is left out, may change this gap.", "An atomic sphere holds only a third to three quarters of a 4d or 5d ion's spin.", "Coordinates of k are in the reciprocal axes of the conventional cell.", "The remaining notes are on the crystal's structure and ground state.", "The magnetic orders were compared without spin–orbit coupling, which is strong on W, and can change which is lowest.", "r²SCAN+U+rVV10 can choose the wrong magnetic order, or give one to a crystal that really has none."], "caution": "The crystal's structure or ground state is in some doubt; see the notes after the results.", "structure": {"cell": {"a": 5.374, "b": 7.889, "c": 5.326, "beta": 100.45}, "sites": [["Cd", "2a", 0, 0, 0], ["W", "2d", 0, 0.5, 0.5], ["F", "4i", 0.2263, 0, 0.694], ["F", "8j", 0.1997, 0.343, 0.7528]], "relaxed_in": "r²SCAN+U+rVV10 (U = 3 eV on W)", "starting_structure": "a calculated one from the Alexandria database"}, "values": {"band_gap_eV": 2.08, "gap_type": "indirect", "valence_top_at": "Γ", "conduction_bottom_at": "zone-boundary point k = (0.5, 0.5, 0)", "least_direct_gap_eV": 2.12, "least_direct_gap_at": "Γ", "band_gap_with_spin_orbit_eV": null, "sizes_of_the_largest_moments_within_atomic_spheres_μB": {"W": 0.91}}, "ground_state": {"method": "r²SCAN+U+rVV10", "program": "dft", "energy_above_hull_meV_per_atom": 29, "band_gap_eV": 2.24, "band_gap_with_spin_orbit_eV": 2.24, "magnetic_order": "ferromagnetic", "kind_of_order_is_decided_in_this_method": false}, "notes_on_the_results": {"notes": ["Both edges belong to the majority spin.", "HSE06 with spin–orbit coupling isn't set up here for magnets. The change that the coupling makes in r²SCAN+U+rVV10 would leave a gap of 2.08 eV, but what it does to this partly filled shell there needn't hold in HSE06.", "The remaining notes are on the crystal's structure and ground state.", "The crystal lies 29 meV per atom above another structure of this formula, one built by analogy with a form of ZnWF₆, in space group R-3.", "The magnetic order is undecided, since the lowest states are too close to rank with confidence.", "The gap depends on the order: in r²SCAN+U+rVV10 and on the same k-points, another state, with opposed spins and no net moment, has a gap that is 0.09 eV wider.", "The gap in r²SCAN+U+rVV10 may be too narrow, but a U on Mo or W can also open a gap in a crystal that is really a metal."]}, "run_times": {"this_property": ["HSE06 single point with band energies, 2 runs (8 atoms, 63 k-points, bands at 6 k-points, spin-polarised): 11 to 32 s each on 16 vCPUs.", "PBEsol+U single point, 2 runs (8 atoms, 3×3×3 k-mesh, spin-polarised): 5 to 6 s each on 4 vCPUs (Intel Xeon).", "PBEsol+U search for the lowest filling of the orbitals (8 atoms, 3×3×3 k-mesh, spin-polarised, light settings): 14 s on 4 vCPUs (Intel Xeon).", "Together these used 13 vCPU-minutes."]}}